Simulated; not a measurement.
{"series": "Hyperfine couplings: added H atoms in amorphous InGaZnO₄ of low density (5.24 g/cm³)", "what_changes": "the site", "about": "These values are gathered from the members' own records, and the series may have further members that aren't given here. A pair of members is compared in the methods that have both. The methods disagree on it if two put it in opposite orders, each by more than any stated margin, and it's otherwise too close to tell if one is within that margin. Signs are counted likewise. A percentage is null where the mean size is within the margin. Agreement between methods doesn't show that they're right.", "quantities": [{"quantity": "the standard deviation of the whole ESR pattern at charge 0 (with a neutral H atom or a hole on O), in mT", "methods_and_checks": ["Plane-wave PAW DFT in VASP 6.6.1, with the potentials In_d, Ga_d_GW, Zn, O and H, at 450 eV, in a periodic amorphous cell of about 72 metal atoms, made self-consistent at the one k-point (¼, ¼, ¼). Each run begins with a rough one in PBEsol, which in a charged cell gives a BRMIX warning, as it starts from neutral atoms. Every run is a single point at a structure that r²SCAN relaxed in our DFT code, in a cell that a learned potential had quenched. A defect's structure is a minimum from a search about one site. It needn't be the lowest there, nor its charge the stable one. The cell has one defect for about 100 O, and a uniform background cancels any charge. Its O are matched to the perfect film's by the least movement, which also names any vacant site, and a distance from the defect is from the nearest of that site and its H. r²SCAN and LAK are meta-GGAs, and HSE06 is a screened hybrid. A hyperfine coupling, as ESR or ENDOR sees it, is between the cell's one unpaired electron and a nucleus, with the atoms at rest, scalar relativity and no spin–orbit coupling. It has an isotropic (Fermi contact) part and a dipolar one, and its principal values include both. The core's polarisation is included for O, and left out for the metals. The nuclear g-factors are 5.586 for ¹H, −0.758 for ¹⁷O, 1.231 for ¹¹⁵In, 1.344 for ⁶⁹Ga and 0.350 for ⁶⁷Zn, from PySCF's table. An atom's spin is that within its own sphere, so the atoms' spins add up to less than one, and H's small sphere holds only about 37% of a neutral H atom's. The spread is the share of the atoms over which the spin lies, by the participation ratio of their spins' sizes. The pattern's standard deviation is that in field of all the ESR lines together, resolved splittings included, from the couplings of all the cell's In, Ga and H, taken as those isotopes, over all directions, at a g of 2 and in a much greater field. It isn't one line's width, and where one nucleus gives most of it, ESR may see separate lines. In, Ga and Zn count as bonded to O within 2.65, 2.35 and 2.5 Å, and to H within 2.45, 2.2 and 2.25, and H to O within 1.3. Such a form is almost never the stable one, and many sites have none. Of about 2,100, 99% lay over the mean of the two neighbouring charges in HSE06, and a neutral H atom by 1.7 to 3.2 eV. In eight small radicals in r²SCAN, each element's largest principal values were on average within 3% of those of PySCF with all electrons. In another, whose spin lies in a p orbital of O, r²SCAN's isotropic part there was 50% too large, and HSE06's 4%. At a Zn with spin in its d shell, the core's term that is left out can exceed the isotropic coupling. In six defects' cells in r²SCAN, four k-points moved the largest isotropic coupling by at most 3%, though in three the gap closed, so a larger cell, which wasn't tried, might not hold the electron so. LAK's and HSE06's values are at r²SCAN's structure, and would differ at their own. No second code has repeated a film. Against the largest principal values at ten nuclei, of interstitial Zn in ZnSe, H in CaF₂, muonium in MgO and the radicals ZnH, GaO and InO, HSE06's median miss was 5%, with eight within 30%, which passes our bars of 15% and three quarters. r²SCAN's was 5%, and LAK's 6%. But the only Ga and In among them, in GaO and InO, were 46 and 68% too small in HSE06, 30 and 44% in r²SCAN, and 10 and 12% in LAK. We found no measured coupling of a vacancy, or in a film."], "members": [{"member": "cell 1, site 128", "note": "Its form relaxes to another structure in HSE06, and ionises."}, {"member": "cell 4, site 124", "note": "Its form relaxes to another structure in HSE06, and ionises."}, {"member": "cell 4, site 157", "r²SCAN": 19.4, "LAK": 19.4, "HSE06": 20.2}, {"member": "cell 5, site 92"}, {"member": "cell 7, site 102"}, {"member": "cell 7, site 163", "note": "Its form relaxes to another structure in HSE06, and ionises."}, {"member": "cell 8, site 141", "r²SCAN": 19.2, "LAK": 19.3}]}, {"quantity": "¹H's isotropic coupling at an H that isn't a hydroxyl's at charge 0 (with a neutral H atom or a hole on O), in MHz", "methods_and_checks": ["Plane-wave PAW DFT in VASP 6.6.1, with the potentials In_d, Ga_d_GW, Zn, O and H, at 450 eV, in a periodic amorphous cell of about 72 metal atoms, made self-consistent at the one k-point (¼, ¼, ¼). Each run begins with a rough one in PBEsol, which in a charged cell gives a BRMIX warning, as it starts from neutral atoms. Every run is a single point at a structure that r²SCAN relaxed in our DFT code, in a cell that a learned potential had quenched. A defect's structure is a minimum from a search about one site. It needn't be the lowest there, nor its charge the stable one. The cell has one defect for about 100 O, and a uniform background cancels any charge. Its O are matched to the perfect film's by the least movement, which also names any vacant site, and a distance from the defect is from the nearest of that site and its H. r²SCAN and LAK are meta-GGAs, and HSE06 is a screened hybrid. A hyperfine coupling, as ESR or ENDOR sees it, is between the cell's one unpaired electron and a nucleus, with the atoms at rest, scalar relativity and no spin–orbit coupling. It has an isotropic (Fermi contact) part and a dipolar one, and its principal values include both. The core's polarisation is included for O, and left out for the metals. The nuclear g-factors are 5.586 for ¹H, −0.758 for ¹⁷O, 1.231 for ¹¹⁵In, 1.344 for ⁶⁹Ga and 0.350 for ⁶⁷Zn, from PySCF's table. An atom's spin is that within its own sphere, so the atoms' spins add up to less than one, and H's small sphere holds only about 37% of a neutral H atom's. The spread is the share of the atoms over which the spin lies, by the participation ratio of their spins' sizes. The pattern's standard deviation is that in field of all the ESR lines together, resolved splittings included, from the couplings of all the cell's In, Ga and H, taken as those isotopes, over all directions, at a g of 2 and in a much greater field. It isn't one line's width, and where one nucleus gives most of it, ESR may see separate lines. In, Ga and Zn count as bonded to O within 2.65, 2.35 and 2.5 Å, and to H within 2.45, 2.2 and 2.25, and H to O within 1.3. Such a form is almost never the stable one, and many sites have none. Of about 2,100, 99% lay over the mean of the two neighbouring charges in HSE06, and a neutral H atom by 1.7 to 3.2 eV. In eight small radicals in r²SCAN, each element's largest principal values were on average within 3% of those of PySCF with all electrons. In another, whose spin lies in a p orbital of O, r²SCAN's isotropic part there was 50% too large, and HSE06's 4%. At a Zn with spin in its d shell, the core's term that is left out can exceed the isotropic coupling. In six defects' cells in r²SCAN, four k-points moved the largest isotropic coupling by at most 3%, though in three the gap closed, so a larger cell, which wasn't tried, might not hold the electron so. LAK's and HSE06's values are at r²SCAN's structure, and would differ at their own. No second code has repeated a film. Against the largest principal values at ten nuclei, of interstitial Zn in ZnSe, H in CaF₂, muonium in MgO and the radicals ZnH, GaO and InO, HSE06's median miss was 5%, with eight within 30%, which passes our bars of 15% and three quarters. r²SCAN's was 5%, and LAK's 6%. But the only Ga and In among them, in GaO and InO, were 46 and 68% too small in HSE06, 30 and 44% in r²SCAN, and 10 and 12% in LAK. We found no measured coupling of a vacancy, or in a film."], "members": [{"note": "Its form relaxes to another structure in HSE06, and ionises."}, {"note": "Its form relaxes to another structure in HSE06, and ionises."}, {"r²SCAN": 1058.0, "LAK": 1043.0, "HSE06": 1113.0}, {"note": "Its form relaxes to another structure in HSE06, and ionises."}, {"r²SCAN": 1047.0, "LAK": 1043.0, "HSE06": 1105.0}]}, {"quantity": "⁶⁷Zn's isotropic coupling at the metal with the most spin at charge 0 (with a neutral H atom or a hole on O), in MHz", "methods_and_checks": ["Plane-wave PAW DFT in VASP 6.6.1, with the potentials In_d, Ga_d_GW, Zn, O and H, at 450 eV, in a periodic amorphous cell of about 72 metal atoms, made self-consistent at the one k-point (¼, ¼, ¼). Each run begins with a rough one in PBEsol, which in a charged cell gives a BRMIX warning, as it starts from neutral atoms. Every run is a single point at a structure that r²SCAN relaxed in our DFT code, in a cell that a learned potential had quenched. A defect's structure is a minimum from a search about one site. It needn't be the lowest there, nor its charge the stable one. The cell has one defect for about 100 O, and a uniform background cancels any charge. Its O are matched to the perfect film's by the least movement, which also names any vacant site, and a distance from the defect is from the nearest of that site and its H. r²SCAN and LAK are meta-GGAs, and HSE06 is a screened hybrid. A hyperfine coupling, as ESR or ENDOR sees it, is between the cell's one unpaired electron and a nucleus, with the atoms at rest, scalar relativity and no spin–orbit coupling. It has an isotropic (Fermi contact) part and a dipolar one, and its principal values include both. The core's polarisation is included for O, and left out for the metals. The nuclear g-factors are 5.586 for ¹H, −0.758 for ¹⁷O, 1.231 for ¹¹⁵In, 1.344 for ⁶⁹Ga and 0.350 for ⁶⁷Zn, from PySCF's table. An atom's spin is that within its own sphere, so the atoms' spins add up to less than one, and H's small sphere holds only about 37% of a neutral H atom's. The spread is the share of the atoms over which the spin lies, by the participation ratio of their spins' sizes. The pattern's standard deviation is that in field of all the ESR lines together, resolved splittings included, from the couplings of all the cell's In, Ga and H, taken as those isotopes, over all directions, at a g of 2 and in a much greater field. It isn't one line's width, and where one nucleus gives most of it, ESR may see separate lines. In, Ga and Zn count as bonded to O within 2.65, 2.35 and 2.5 Å, and to H within 2.45, 2.2 and 2.25, and H to O within 1.3. Such a form is almost never the stable one, and many sites have none. Of about 2,100, 99% lay over the mean of the two neighbouring charges in HSE06, and a neutral H atom by 1.7 to 3.2 eV. In eight small radicals in r²SCAN, each element's largest principal values were on average within 3% of those of PySCF with all electrons. In another, whose spin lies in a p orbital of O, r²SCAN's isotropic part there was 50% too large, and HSE06's 4%. At a Zn with spin in its d shell, the core's term that is left out can exceed the isotropic coupling. In six defects' cells in r²SCAN, four k-points moved the largest isotropic coupling by at most 3%, though in three the gap closed, so a larger cell, which wasn't tried, might not hold the electron so. LAK's and HSE06's values are at r²SCAN's structure, and would differ at their own. No second code has repeated a film. Against the largest principal values at ten nuclei, of interstitial Zn in ZnSe, H in CaF₂, muonium in MgO and the radicals ZnH, GaO and InO, HSE06's median miss was 5%, with eight within 30%, which passes our bars of 15% and three quarters. r²SCAN's was 5%, and LAK's 6%. But the only Ga and In among them, in GaO and InO, were 46 and 68% too small in HSE06, 30 and 44% in r²SCAN, and 10 and 12% in LAK. We found no measured coupling of a vacancy, or in a film."], "members": [{"note": "Its form relaxes to another structure in HSE06, and ionises."}, {"note": "Its form relaxes to another structure in HSE06, and ionises."}, {"member": "cell 4, site 157, Zn 55 (4 O and 1 H)", "r²SCAN": -91.0, "LAK": -93.0, "HSE06": -82.0}, {"note": "Its form relaxes to another structure in HSE06, and ionises."}, {"member": "cell 8, site 141, Zn 60 (4 O and 1 H)", "r²SCAN": -4.0, "LAK": -8.0, "HSE06": 5.0}]}]}